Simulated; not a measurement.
{"formula": "EuRuRhGe2", "space_group": "I-4m2", "property": "magnetic ground state among collinear orders", "method": {"name": "r²SCAN", "program": "dft", "known_error": "On compounds whose moments are Eu's in our tests, it told rightly whether a magnet has a net moment or is an antiferromagnet in 40 of 65, gave a net moment to 25 of the 51 antiferromagnets, and gave moments to all 6 that have no magnetic order. Its competing phases and elements may have used any of our builds. Put on one zero, their energies agreed within 0.13 meV per atom in nine of ten, but about one magnetic run in fifty ended in another state."}, "notes": ["The moments are spins alone, and a site's is that within a sphere whose radius is about 0.4 of its atom's shortest bond.", "The polarisation is averaged over about 0.1 eV.", "Eu's filled 4f levels lie too high, and can add states of one spin at the Fermi level, so the polarisation may be far too large.", "r²SCAN puts Eu's filled 4f levels too high, which narrows the gap of a compound of divalent Eu or closes it, and its volume can be 5% too small. It also binds trivalent Eu too weakly, by about 0.6 eV for each Eu atom beyond its usual error, in our test against measurement.", "r²SCAN can choose the wrong magnetic order in a metal."], "caution": "Some of these results are doubtful; see the notes after them.", "structure": {"cell": {"a": 4.223, "c": 10.327}, "sites": [["Eu", "2a", 0, 0, 0], ["Ru", "2c", 0, 0.5, 0.25], ["Rh", "2d", 0, 0.5, 0.75], ["Ge", "4e", 0, 0, 0.3673]], "relaxed_in": "r²SCAN", "starting_structure": "a calculated one from the Open Quantum Materials Database"}, "values": {"magnetic_order": "ferromagnetic", "kind_of_order_is_decided_in_this_method": false, "net_moment_μB_per_formula_unit": 6.84, "magnetisation_T": 0.87, "site_moments_μB": {"Eu": 6.74, "Ru": -0.05}, "spin_polarisation_at_fermi_level_percent": 42, "list_of_orders": [{"order": "parallel spins", "energy_meV_per_magnetic_atom": 0}, {"order": "spins opposed in 3/4 of the Eu–Eu pairs at 4.22 Å and half at 5.97 Å", "energy_meV_per_magnetic_atom": 4.7}, {"order": "spins opposed in half of the Eu–Eu pairs at 4.22 Å and 2/3 at 5.97 Å", "energy_meV_per_magnetic_atom": 6.9}, {"order": "spins opposed in all of the Eu–Eu pairs at 4.22 Å and 1/3 at 5.97 Å", "energy_meV_per_magnetic_atom": 9.2}]}, "ground_state": {"method": "r²SCAN", "program": "dft", "energy_above_hull_meV_per_atom": 0}, "notes_on_the_results": {"notes": ["By their coarse meshes of k-points, the list's energies can be several meV off.", "The magnetic order is undecided, since the lowest states are too close to rank with confidence. One of them has opposed spins and no net moment, and the values are for another.", "This is the lowest state found from five collinear starts. The list's distances and energies, per Eu, are from rougher runs with fewer k-points, on the structure relaxed from parallel spins. With the full k-points, and relaxed only where that promised a gain, the best other state (spins opposed in half of the pairs at 4.22 Å and 2/3 at 5.97 Å) lies 3.5 meV per Eu higher. The list leaves out further states, from +15.0 up."]}}